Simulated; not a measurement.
{"formula": "CaIr2In5", "space_group": "Immm", "property": "Mössbauer parameters", "of": {"nucleus": "193Ir"}, "method": {"name": "r²SCAN", "program": "dft", "known_error": "These runs use's own PAW data, which differ from the ground state's."}, "notes": ["Spin–orbit coupling is left out, which can move the gradients at and beside Ir and In. In our tests it moved some heavy elements' by next to nothing, and Bi's in Bi₂Se₃ by over half."], "structure": {"cell": {"a": 4.1, "b": 8.085, "c": 10.927}, "sites": [["Ca", "2a", 0, 0, 0], ["Ir", "4j", 0.5, 0, 0.2604], ["In", "2d", 0.5, 0, 0.5], ["In", "8l", 0, 0.2045, 0.3498]], "relaxed_in": "r²SCAN", "starting_structure": "a guess, made by putting other elements into a known structure and scaling its cell"}, "values": {"sites": {"Ir": {"isomer_shift_mm_per_s": -0.16, "quadrupole_splitting_mm_per_s": 2.35, "Vzz_1e21_V_per_m2": 14.6, "asymmetry": 0.5, "Vzz_axis": "along a"}}}, "ground_state": {"method": "r²SCAN", "program": "dft", "energy_above_hull_meV_per_atom": 75, "magnetic_order": "none"}, "notes_on_the_results": {"notes": ["The parameters are for atoms at rest. Velocities are for the γ ray of 73 keV. The splitting has the sign of eQVzz, for the ground level's tabulated quadrupole moment Q of +751 mb (Stone, IAEA, INDC(NDS)-0833, 2021).", "By Löwdin's projections in the DFT code, Ir's d orbitals hold 8.28 electrons, and dxy + dx²−y² − (dxz + dyz)/2 − dz² is −0.07, with z along the axis of Vzz. These counts move charge from anions to cations, so they compare only between sites with like neighbours, and to about 0.03 electron. A positive imbalance makes Vzz more positive, but uneven p orbitals, which aren't counted, often outweigh it.", "The isomer shift is against Ir metal, from the density at the nucleus by a straight line that is fitted to the measured shifts of 7 sites. So few sites make the known error itself unsure, and five of them are complex ions, which we calculated in salts of our own choice."]}, "run_times": {"this_property": ["r²SCAN single point with electric field gradients (8 atoms, 2,304 k-points): 1.9 min on 4 vCPUs (Intel Xeon).", "r²SCAN single point with electric field gradients on a coarser k-mesh as a check (8 atoms, 1,080 k-points): 63 s on 4 vCPUs (Intel Xeon).", "r²SCAN single point (8 atoms, 540 k-points): 26 s on 4 vCPUs (AMD EPYC).", "Together these used 14 vCPU-minutes."]}}